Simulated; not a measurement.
{"formula": "YSc3Al8", "space_group": "P3m1", "property": "relaxed structure and formation energy", "method": {"name": "r²SCAN", "program": "dft", "known_error": "On alloys and other crystals with few anions or none in our tests, it missed measured formation enthalpies by 0.05 eV per atom and volumes by 1.5% on average. Its competing phases and elements may have used any of our builds. Put on one zero, their energies agreed within 0.13 meV per atom in nine of ten, but about one magnetic run in fifty ended in another state."}, "notes": ["A learned potential took the relaxation's first steps, and DFT finished it. No distortion of lower symmetry was looked for, except any that an order of spins or orbitals brings, so the crystal may be unstable against one.", "The hull is built from a list of measured and predicted phases of these elements, in the same method. Most of those were relaxed by a learned potential and then loosely by DFT, which in a few left the potential's cell as it was.", "In our tests the cohesive energies of 22 transition metals missed by 0.4 eV per atom on average, and a compound carries its elements' errors in proportion.", "The states at the Fermi level are averaged over about 0.1 eV.", "A label such as Sc1 counts that element's sites, in the structure's order.", "The formation energy is relative to hcp Y (ferromagnetic in r²SCAN, unlike the real metal; the moments lower that metal by about 40 meV per Y atom), hcp Sc (ferromagnetic in r²SCAN, unlike the real metal; the moments lower that metal by about 40 meV per Sc atom) and fcc Al."], "caution": "Some of these results are doubtful; see the notes after them.", "structure": {"cell": {"a": 5.379, "c": 8.882}, "sites": [["Y", "1a", 0, 0, 0], ["Sc", "1a", 0, 0, 0.3682], ["Sc", "1b", "1/3", "2/3", 0.5], ["Sc", "1b", "1/3", "2/3", 0.8615], ["Al", "1c", "2/3", "1/3", 0.435], ["Al", "1c", "2/3", "1/3", 0.9324], ["Al", "3d", 0.4961, 0.5039, 0.1884], ["Al", "3d", 0.8372, 0.1628, 0.6799]], "relaxed_in": "r²SCAN", "before_relaxation": {"source": "a calculated one from the Alexandria database", "space_group": "P3m1", "cell": {"a": 5.408, "c": 8.861}, "sites": [["Y", "1a", 0, 0, 0], ["Sc", "1a", 0, 0, 0.3675], ["Sc", "1b", "1/3", "2/3", 0.5], ["Sc", "1b", "1/3", "2/3", 0.8611], ["Al", "1c", "2/3", "1/3", 0.4346], ["Al", "1c", "2/3", "1/3", 0.9321], ["Al", "3d", 0.4953, 0.5047, 0.1877], ["Al", "3d", 0.838, 0.162, 0.6797]]}}, "values": {"formation_energy_eV_per_atom": -0.527, "energy_above_hull_meV_per_atom": 16, "cohesive_energy_eV_per_atom": 4.27, "band_gap_eV": 0.0, "states_at_fermi_level_per_eV_per_atom": 0.56, "unenhanced_sommerfeld_coefficient_mJ_per_K2_per_mol_of_atoms": 1.31, "density_g_per_cm3": 3.28, "volume_Å3_per_atom": 18.55, "magnetic_order": "none", "dimensions_of_bonding": 3, "is_polar": true, "nearest_neighbours_Å": {"Al–Al": 2.63, "Sc–Al": 3.13, "Y–Al": 3.16}, "neighbours": {"Y": "12 Al (3 at 3.16, 6 at 3.17 and 3 at 3.22 Å) and 4 Sc (1 at 3.27 and 3 at 3.34 Å)", "Sc1": "12 Al (6 at 3.13 and 6 at 3.16 Å), 1 Y at 3.27 Å and 3 Sc at 3.32 Å", "Sc2": "12 Al (6 at 3.13 and 6 at 3.16 Å) and 4 Sc (1 at 3.21 and 3 at 3.32 Å)", "Sc3": "12 Al (6 at 3.14, 3 at 3.17 and 3 at 3.28 Å), 1 Sc at 3.21 Å and 3 Y at 3.34 Å", "Al1": "6 Al (3 at 2.69 and 3 at 2.71 Å) and 6 Sc at 3.16 Å [icosahedron]", "Al2": "6 Al (3 at 2.75 and 3 at 2.77 Å), 3 Y at 3.16 Å and 3 Sc at 3.17 Å [icosahedron]", "Al3": "6 Al at 2.63 to 2.77 Å, 4 Sc (2 at 3.13, 1 at 3.16 and 1 at 3.28 Å) and 2 Y at 3.17 Å [icosahedron]", "Al4": "6 Al (2 at 2.63, 1 at 2.69 and 3 at 2.75 Å), 5 Sc (2 at 3.13, 2 at 3.14 and 1 at 3.16 Å) and 1 Y at 3.22 Å [icosahedron]"}, "lowest_mixture_of_other_formulas": [{"formula": "ScAl2", "space_group": "Fd-3m", "share_of_atoms": 0.75, "formation_energy_eV_per_atom": -0.53, "structure_is_from": "the Materials Project"}, {"formula": "YAl2", "space_group": "Fd-3m", "share_of_atoms": 0.25, "formation_energy_eV_per_atom": -0.581, "structure_is_from": "the Materials Project"}], "energy_above_that_mixture_meV_per_atom": 16}, "notes_on_the_results": {"notes": ["Another structure of this formula, one from Alexandria in space group R3m, lies 9 meV per atom below the crystal. That structure has a formation energy of −0.536 eV per atom and 18.6 Å³ per atom, and is listed with 12 atoms in its primitive cell. On its own mesh of k-points, that structure's gap is zero in r²SCAN.", "No lower state came from starting with parallel or opposed spins."]}, "run_times": {"relaxation_and_ground_state": ["The learned potential PET-MAD, first guess at the structure, which DFT may not use (12 atoms): 14 s on 4 vCPUs (AMD EPYC).", "r²SCAN single point, 10 runs (12 atoms): from 7 s (196 k-points, light settings) to 29 s (196 k-points, spin-polarised, light settings) on 4 vCPUs (AMD EPYC), summing to 3.0 min.", "r²SCAN single point, 2 runs (24 atoms, spin-polarised, light settings): 8 s (98 k-points) and 25 s (96 k-points) on 16 vCPUs (AMD EPYC).", "r²SCAN relaxation, 2 runs (12 atoms): 8 s (240 k-points, 5 steps) and 9 s (450 k-points, 4 steps) on 16 vCPUs (AMD EPYC).", "r²SCAN single point with band energies (12 atoms, 243 k-points, bands at 139 k-points): 10 s on 16 vCPUs (AMD EPYC).", "Together these used 29 vCPU-minutes."]}}